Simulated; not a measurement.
{"formula": "LaBS3", "space_group": "C2/m", "property": "orbital make-up of the electronic states", "method": {"name": "r²SCAN, with Löwdin's projections of the states", "program": "our DFT code", "known_error": "In our tests on 61 crystals, our DFT code and VASP agreed within 0.05 eV on a centre and 1 point on a share nine times in ten, but another choice of orbitals often changes a share by 10 to 60% of itself, and typically moves a centre by 0.1 eV, or by 0.3 for an early metal's d and 0.7 for a metal's p."}, "notes": ["Our DFT code projects the states on free atoms' orbitals, made orthogonal by Löwdin's method, and our own script averages over energy, so counts and shares are approximate.", "A shell's centre is the mean energy of the middle 80% of its filled states, over all its element's atoms, and its marks are the means around their 10% and 90% points. Its count includes its share of the bonds, so a formally empty shell has one too.", "Energies are from the valence-band top, and states are counted down to −12 eV, or −17 for La 5d, B 2p and S 3p. A shell may have gaps between its marks, so its centre is a mean and needn't be a level. Weight in a distant band can pull a mark far out, and the centre too.", "The shares of the highest filled and the lowest empty state are means over any states that are degenerate with them. Those within 0.3 eV can differ, since a flatter band nearby can outweigh that state.", "The rest of the states lies in shells that aren't named, such as most elements' outer s, or in no orbital, as between the atoms. Most metals' empty p shells aren't projected on, so their neighbours' counts and shares take in part of that weight.", "The d shell of La is wide enough to take in part of the neighbours' states, so its weight in the filled states can be too high.", "The f shell of La is empty in the free atom, so its count is mixed in from other states, and its weight in the filled states depends much on the projection.", "r²SCAN puts the empty f levels of La too low, so their share of the lowest empty states can be too high.", "The remaining notes are on the crystal's structure and ground state.", "The gap in r²SCAN is typically 20 to 30% too narrow, by our tests."], "caution": "The crystal's structure or ground state is in some doubt; see the notes after the results.", "values": {"filled_shells": {"La 5d": {"electrons_per_atom": 1.6, "centre_eV": null, "lower_mark_eV": null, "upper_mark_eV": -0.9}, "La 4f": {"electrons_per_atom": 0.2, "centre_eV": -1.51, "lower_mark_eV": -4.1, "upper_mark_eV": -0.5}, "B 2p": {"electrons_per_atom": 2.3, "centre_eV": null, "lower_mark_eV": null, "upper_mark_eV": -2.6}, "S 3p": {"electrons_per_atom": 4.5, "centre_eV": -2.61, "lower_mark_eV": -6.0, "upper_mark_eV": -0.6}}, "shares_within_0.3_eV_of_the_valence_band_top_percent": {"S 3p": 91, "La 5d": 4, "La 4f": 2, "B 2p": 1, "the rest": 2}, "shares_within_0.3_eV_of_the_conduction_band_bottom_percent": {"La 5d": 42, "La 4f": 28, "S 3p": 6, "B 2p": 5, "the rest": 18}, "shares_of_the_highest_filled_state_percent": {"S 3p": 93, "La 5d": 2, "La 4f": 2, "B 2p": 1, "the rest": 2}, "shares_of_the_lowest_empty_state_percent": {"La 5d": 48, "La 4f": 16, "S 3p": 8, "B 2p": 6, "the rest": 22}}, "structure": {"cell": {"a": 10.349, "b": 8.309, "c": 4.576, "beta": 91.94}, "sites": [["La", "4i", 0.2012, 0, 0.7372], ["B", "4g", 0, 0.3394, 0], ["S", "4i", 0.4025, 0, 0.2108], ["S", "8j", 0.1187, 0.2101, 0.2243]], "relaxed_in": "r²SCAN", "starting_structure": "a calculated one from the Alexandria database"}, "ground_state": {"method": "r²SCAN", "program": "our DFT code", "energy_above_hull_meV_per_atom": 101, "magnetic_order": "none"}, "notes_on_the_results": {"notes": ["Part of La 5d lies far down, among the s bands, which pull its lower mark down to −11.8 eV, and can pull its centre too, which comes out at −3.56 eV, so neither is given as a value.", "Part of B 2p lies far down, among the s bands, which pull its lower mark down to −13.1 eV, and can pull its centre too, which comes out at −6.86 eV, so neither is given as a value.", "The remaining notes are on the crystal's structure and ground state.", "The crystal lies 101 meV per atom above another structure of this formula, one built by analogy with a form of PrBS₃, in space group Pna2_1."]}, "run_times": {"this_property": ["Our DFT code, r²SCAN single point with density of states (10 atoms, 96 k-points, 972-point k-mesh for the density of states): 12 s on 16 vCPUs (AMD EPYC)."]}}